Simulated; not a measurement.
{"step": "CH2C(CH2)NH* → CH2C(CH2)N* + H*", "face": "HfN(100)", "about": "Part of a network of reactions for the thermal atomic layer deposition of HfN on itself. The slab was cut from the crystal at rev-vdW-DF2's lattice (a = 4.529 Å), and is 6.9 Å thick, with its lowest 50% of atoms held and Hf and N outermost. In rev-vdW-DF2 it had the lowest surface energy of 6 endings with the film's own formula, of 6 low-index faces that aren't polar, each in its smallest cell. In rev-vdW-DF2's tests of this slab with Cl, CO and an adatom, a finer k-mesh than the energies' moved an energy of adsorption by up to 0.02 eV (1.1%), a wider cell (where the site was the same) by 0.01 eV (0.6%), and more held layers by 0.07 eV (3.0%), where the percentages are of those energies' mean size. Its low work function can bring the program's warning of density in the vacuum, but 7.5 Å more vacuum moved the energies of NH₃, NH₂ and Br by at most 0.001 eV (0.1% of their binding). Vibrations are taken on a rigid slab, so by the reduced mass the stretch of a bond to one of its N, other than H's, can be a quarter or more too low.", "method": "Plane-wave PAW DFT in our DFT code. rev-vdW-DF2 made the structures and vibrations, from starts that learned potentials proposed, and r²SCAN+rVV10, optB88-vdW and RPBE are single points on those structures. optB88-vdW is close kin to rev-vdW-DF2, so their agreement shows little, and RPBE has no dispersion, so it binds large fragments too weakly. A star marks what is adsorbed. Each fragment is alone in its cell on a clean face, where a film that grows is crowded and rough. Energies are electronic, with no zero-point energy unless they say so. The slab is Hf40N40, with its lowest 40 atoms held, in a cell of 1.03 nm² by 22.5 Å, with a dipole correction. Its k-mesh is 2×2 shifted for structures and 3×3 for energies, which are extrapolated from a Gaussian smearing of 0.2 eV. Each energy had a search for lower electronic states. rev-vdW-DF2's also tested for a magnet, and the other methods have spin only where it found one. Wavenumbers are with the slab held still, so by the reduced mass the stretch of a bond to one of its atoms is too low, by up to about half where that atom is much the lighter. Reactants and products are each at their lowest found, and apart, from runs that aren't among those timed here. Atoms count as bonded within 1.22 times the sum of their covalent radii plus 0.1 Å, and hollows of different stacking aren't told apart.", "search": "The learned potential PET-MAD began 18 scans and 40 guesses with the bonds half made, and refined the lowest, which it also tried at 24 other places. Another learned potential climbed from 32 copies of the lowest tops. DFT tried 4 of the lowest paths, and a lower one may exist. Moves between sites and conformers are taken to be faster than the step. One calculator jumped between all these structures, which is the likely cause of any warning on its trajectory's energy.", "known_errors": ["Against 15 barriers of small molecules on Ru, Rh, Ir and NiAl, derived from measurements (three are those of functionals that match molecular beams, one of them RPBE), the mean absolute error was 0.41 eV (46% of the mean size) in rev-vdW-DF2, 0.50 (55%) in r²SCAN+rVV10, 0.35 (39%) in optB88-vdW and 0.16 (18%) in RPBE. On average rev-vdW-DF2 put the 7 from the gas 0.56 eV (77%) too low, the 5 splittings on the surface 0.29 eV (31%) too low and the 3 recombinations 0.28 eV (22%) too high. In rev-vdW-DF2, 29 differences between them of over 0.2 eV (0.87 on average) were 58% off, and 86% had the right sign. So rev-vdW-DF2 missed our pass mark (0.2 eV and 25%, with differences under 50% off and 85% right in sign). RPBE met it. Trends between faces are barely tested. No measured case had a halogen, a precursor or a large ligand, or was on Mo or a silicide.", "A random 162 steps were searched again on PET-MAD alone, about three times as hard and from another seed. In rev-vdW-DF2 its top was over 0.1 eV lower (about 14% of a typical barrier) in 24, and that much higher in 11. Only 10 of the lower ones were converged saddles that lead to the products, and those were at most 0.5 eV lower.", "As a test of the program alone, VASP made r²SCAN+rVV10 single points on the same structures for 1099 steps of smaller fragments without spin. Its barriers differed from our DFT code's by a mean 0.004 eV (0.6% of their mean size), and by at most 0.03."], "outcome": "The top is a saddle that was converged on DFT's forces, with a negative curvature along its mode. DFT relaxations from its two sides gave the structures before and after it. Those could stop at 0.05 eV/Å, so either may be a shelf and no true minimum.", "top_above_the_reactants_eV": {"rev-vdW-DF2": 1.51, "r²SCAN+rVV10": 1.49, "optB88-vdW": 1.46, "RPBE": 1.62, "range": "0.16 eV, 11% of their mean size (0.05 eV without RPBE)"}, "reaction_energy_eV": {"rev-vdW-DF2": 0.21, "r²SCAN+rVV10": -0.06, "optB88-vdW": 0.06, "RPBE": 0.17, "range": "0.27 eV, 216% of their mean size (0.27 eV without RPBE)", "signs": "differ"}, "rates": {"about": "By transition-state theory, at kT/h over the highest in free energy of the top and the two sides, with no tunnelling, diffusion or count of equivalent paths. Where two fragments meet, a constant is per site, and is to be multiplied by both coverages. The adsorbate's atoms vibrate harmonically on a rigid slab, with imaginary modes and those under 50 cm⁻¹ raised to that, which understates the entropy of what is loosely bound.", "°C": [200, 300, 400], "forward": {"rev-vdW-DF2_zero_point_change_to_the_top_eV": -0.19, "rev-vdW-DF2_prefactor_over_the_top_at_300_°C_per_s": "5.4e+12", "log10_rate_constant_per_s": {"rev-vdW-DF2": [-1.4, 1.1, 2.9], "r²SCAN+rVV10": [-1.3, 1.2, 3.0], "optB88-vdW": [-0.9, 1.5, 3.2], "RPBE": [-2.6, 0.1, 2.1], "range": [1.7, 1.4, 1.1], "range_without_RPBE": [0.5, 0.4, 0.3]}}, "backward": {"rev-vdW-DF2_zero_point_change_to_the_top_eV": -0.02, "rev-vdW-DF2_prefactor_over_the_top_at_300_°C_per_s": "6.6e+12", "log10_rate_constant_per_s": {"rev-vdW-DF2": [-0.9, 1.6, 3.2], "r²SCAN+rVV10": [-3.5, -0.6, 1.4], "optB88-vdW": [-1.9, 0.7, 2.5], "RPBE": [-2.4, 0.3, 2.2], "range": [2.6, 2.2, 1.8], "range_without_RPBE": [2.6, 2.2, 1.8]}}}, "in_rev-vdW-DF2": {"apart": {"CH2C(CH2)NH*": "C to 1 Hf (×2); N to 1 Hf", "CH2C(CH2)N*": "C to 1 Hf (×2); N to 2 Hf", "H*": "H to 1 Hf"}, "along_the_path": {"before": {"eV_against_the_top_on_the_structures_mesh": -1.49, "parting_N8–H9_Å": 1.03, "bonded": "C to 1 Hf (×2); N to 1 Hf"}, "top": {"eV_against_the_top_on_the_structures_mesh": 0.0, "parting_N8–H9_Å": 1.59, "bonded": "C to 1 Hf (×2); N to 2 Hf; H to 1 Hf"}, "after": {"eV_against_the_top_on_the_structures_mesh": -1.11, "parting_N8–H9_Å": 3.42, "bonded": "C to 1 Hf (×2); N to 2 Hf; H to 2 Hf"}}, "at_the_top": {"bonds_to_the_slab_Å": {"C1–Hf(s)": [2.45], "C5–Hf(s)": [2.42], "N8–Hf(s)": [2.15, 2.53], "H9–Hf(s)": [2.0]}, "own_bonds_Å": {"C1–H2": 1.1, "C1–H3": 1.1, "C1–C4": 1.46, "C4–C5": 1.46, "C5–H6": 1.1, "C5–H7": 1.1, "C4–N8": 1.35}, "bader_charge_e": -1.74, "bader_charges_e": {"C1": -0.39, "H2": -0.01, "H3": -0.01, "C4": 0.47, "C5": -0.37, "H6": -0.01, "H7": -0.01, "N8": -1.19, "H9": -0.22}, "work_function_eV": {"clean": 2.87, "with_it": 3.65}, "d_band_centre_of_the_bonded_atoms_when_clean_eV": 1.44, "largest_move_of_a_slab_atom_Å": 0.31, "wavenumbers_cm-1": "1232i 139 173 196 312 333 395 466 526 582 651 668 733 803 882 896 987 1048 1233 1318 1324 1398 1409 2917 2942 2979 3013", "structure_Å": "C1 0.00 0.00 2.28; H2 0.52 0.94 2.54; H3 0.34 -0.82 2.93; C4 -1.45 0.15 2.25; C5 -2.26 -1.05 2.37; H6 -1.81 -1.83 3.00; H7 -3.31 -0.85 2.64; N8 -2.03 1.30 1.85; H9 -1.01 2.51 2.03; Hf(s) 0.67 -0.72 0.04; Hf(s) -2.36 -1.76 0.05; Hf(s) -0.42 2.24 0.14; Hf(s) -3.29 1.32 0.10"}}, "run_times": ["a search for a fragment's poses with the learned potential PET-MAD (89 atoms): 595 s on 16 vCPUs (Intel Xeon).", "a search for a step's saddles with the learned potential PET-MAD (89 atoms): 1,115 s on 16 vCPUs (Intel Xeon).", "rev-vdW-DF2 search for a saddle and its ends in our DFT code, with the learned potential PET-MAD choosing the steps, 2 runs (89 atoms): 988 to 1,014 s each on 16 vCPUs (AMD EPYC, Intel Xeon).", "rev-vdW-DF2 relaxation of a slab in our DFT code (80 atoms): 41 s on 16 vCPUs (AMD EPYC).", "rev-vdW-DF2 single point on a slab in our DFT code, with a search for lower electronic states, 3 runs (80 to 89 atoms): 29 to 659 s each on 16 vCPUs (AMD EPYC, Intel Xeon).", "r²SCAN+rVV10 single point on a slab in our DFT code, with a search for lower electronic states, 2 runs (80 to 89 atoms): 277 to 399 s each on 16 vCPUs (AMD EPYC, Intel Xeon).", "optB88-vdW single point on a slab in our DFT code, with a search for lower electronic states, 2 runs (80 to 89 atoms): 147 to 164 s each on 16 vCPUs (Intel Xeon).", "RPBE single point on a slab in our DFT code, with a search for lower electronic states, 2 runs (80 to 89 atoms): 51 to 208 s each on 16 vCPUs (AMD EPYC, Intel Xeon).", "searches for saddles and their ends with a learned potential, and not DFT (89 atoms): 17 s on one shared H100.", "rev-vdW-DF2 force constants of an adsorbate by finite differences in our DFT code, 2 runs (89 atoms): 464 to 602 s each on 16 vCPUs (AMD EPYC, Intel Xeon)."]}